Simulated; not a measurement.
{"formula": "Si", "space_group": "Fd-3m", "property": "the optical frequencies, with the atoms that move in each", "method": {"name": "lattice dynamics at Γ, starting from the crystal as relaxed in AM05", "program": "VASP 6.6.1", "run_in": "AM05", "as_run": ["VASP calculated the vibrations at Γ from displacements in AM05, for the relaxed crystal."], "in_general": "The harmonic frequencies at the zone centre of the primitive cell are calculated in the ground state's own method and magnetic order, for a metal or an insulator. They leave out the longitudinal shift, anharmonicity and the rest of the zone, so they can't show that a crystal is stable. Against 15 or more crystals' measurements, r²SCAN's and HSE06's highest frequency was typically 2 or 3% off, more if soft. Our DFT code gives the force constants, or VASP the forces on displaced atoms, from which our own scripts take them. The scripts impose the crystal's symmetry and the acoustic sum rule, and find the modes."}, "notes": ["VASP calculated the vibrations at Γ from displacements in AM05, for the relaxed crystal."], "structure": {"origin_choice": 2, "cell": {"a": 5.439}, "sites": [["Si", "8a", 0.125, 0.125, 0.125]], "relaxed_in": "AM05", "starting_structure": "a measured one from the Crystallography Open Database"}, "values": {"lowest_optical_vibration_at_Γ_in_cm⁻¹": 509, "highest_vibration_at_Γ_without_the_longitudinal_shift_in_cm⁻¹": 509}, "notes_on_the_results": {"notes": ["Optical vibrations at Γ in cm⁻¹: 509 (×3).", "The root mean square of all the frequencies at Γ, with the three acoustic ones as zero, is 360 cm⁻¹."]}, "run_times": {"this_calculation": ["VASP, AM05 forces in one displaced cell for Γ phonons (2 atoms, 7×7×7 k-mesh): 14 s on 16 vCPUs (AMD EPYC)."]}}